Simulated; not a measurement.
{"series": "dissociative adsorption, as the face changes (reaction: BH₃(g) → BH₂* + H*; crystal: Ge; cover of the other sites: none)", "what_changes": "the face", "about": "These values are gathered from the members' own records, and the series may have further members that aren't given here. A pair of members is compared in the methods that have both. The methods disagree on it if two put it in opposite orders, each by more than any stated margin, and it's otherwise too close to tell if one is within that margin. Signs are counted likewise. A percentage is null where the mean size is within the margin. Agreement between methods doesn't show that they're right.", "quantities": [{"quantity": "the barrier from the lowest earlier minimum on the surface to the saddle, in eV", "methods_and_checks": ["Plane-wave PAW DFT on slabs in the DFT code, with no zero-point terms. A learned potential proposed the structures, r²SCAN+rVV10 converged them, and any other method is a single point on those. This sort of step missed our check against measurements. Against 3 measured activation energies of hydrides' and HCl's sticking on Si(001) and Ge(001), with zero-point terms added and the lowest of our mechanisms for each, r²SCAN+rVV10 was off by 0.33 eV on average (98% of their mean size), and too low in each. On the same structures the error was 0.26 eV (77%) in HSE06-D3(BJ), 0.21 eV (62%) in rev-vdW-DF2, 0.19 eV (57%) in RPBE. An apparent activation energy of sticking is only a rough measure of the saddle's energy from the gas. RPBE has no dispersion term, so can put a state that dispersion binds, as it does a large adsorbed molecule, far too high. The methods' agreement is therefore also counted without it."], "members": [{"member": "(001)-2×1, at the two atoms of one dimer (bare Ge and bare Ge)", "note": "Its own record lists a doubt. In its lowest product a fragment is also bonded to a further atom of the surface, and other members may have missed such a form.", "r²SCAN+rVV10": 0.13, "HSE06-D3(BJ)": 0.14, "rev-vdW-DF2": 0.18, "RPBE": 0.18}, {"member": "(111)-2×2 with adatoms, at an adatom and the nearest rest atom (bare Ge and bare Ge)", "note": "Its own record lists a doubt. In its lowest product a fragment is also bonded to a further atom of the surface, and other members may have missed such a form. Its reaction energy is for the product in which BH₂ goes to the Ge adatom and H to the Ge rest atom, and its other values are for a path on which BH₂ goes to the Ge rest atom and H to the Ge adatom.", "r²SCAN+rVV10": 1.04, "HSE06-D3(BJ)": 0.99, "rev-vdW-DF2": 1.1, "RPBE": 1.15}], "agreement": {"margin": 0.03, "all methods but RPBE": {"on_each_member's_sign": {"agree": 2, "disagree": 0}, "on_each_pair's_order": {"agree": 1, "disagree": 0}}, "all methods": {"on_each_member's_sign": {"agree": 2, "disagree": 0}, "on_each_pair's_order": {"agree": 1, "disagree": 0}}, "HSE06-D3(BJ) against r²SCAN+rVV10": {"on_each_member's_sign": {"agree": 2, "disagree": 0}, "on_each_pair's_order": {"agree": 1, "disagree": 0}, "mean_difference": -0.02, "mean_absolute_difference_as_percent_of_the_mean_size": 5.1, "mean_absolute_difference_in_changes_between_members_as_percent_of_their_mean_size": 6.6}, "rev-vdW-DF2 against r²SCAN+rVV10": {"on_each_member's_sign": {"agree": 2, "disagree": 0}, "on_each_pair's_order": {"agree": 1, "disagree": 0}, "mean_difference": 0.055, "mean_absolute_difference_as_percent_of_the_mean_size": 9.4, "mean_absolute_difference_in_changes_between_members_as_percent_of_their_mean_size": 1.1}, "RPBE against r²SCAN+rVV10": {"on_each_member's_sign": {"agree": 2, "disagree": 0}, "on_each_pair's_order": {"agree": 1, "disagree": 0}, "mean_difference": 0.08, "mean_absolute_difference_as_percent_of_the_mean_size": 13.7, "mean_absolute_difference_in_changes_between_members_as_percent_of_their_mean_size": 6.6}}}, {"quantity": "the largest rise on the whole way from the reactants to the products, any desorption included, in eV", "methods_and_checks": ["Plane-wave PAW DFT on slabs in the DFT code, with no zero-point terms. A learned potential proposed the structures, r²SCAN+rVV10 converged them, and any other method is a single point on those. This sort of step missed our check against measurements. Against 3 measured activation energies of hydrides' and HCl's sticking on Si(001) and Ge(001), with zero-point terms added and the lowest of our mechanisms for each, r²SCAN+rVV10 was off by 0.33 eV on average (98% of their mean size), and too low in each. On the same structures the error was 0.26 eV (77%) in HSE06-D3(BJ), 0.21 eV (62%) in rev-vdW-DF2, 0.19 eV (57%) in RPBE. An apparent activation energy of sticking is only a rough measure of the saddle's energy from the gas. RPBE has no dispersion term, so can put a state that dispersion binds, as it does a large adsorbed molecule, far too high. The methods' agreement is therefore also counted without it."], "members": [{"member": "(001)-2×1, at the two atoms of one dimer (bare Ge and bare Ge)", "note": "Its own record lists a doubt. In its lowest product a fragment is also bonded to a further atom of the surface, and other members may have missed such a form.", "r²SCAN+rVV10": 0.13, "HSE06-D3(BJ)": 0.14, "rev-vdW-DF2": 0.18, "RPBE": 0.18}, {"member": "(111)-2×2 with adatoms, at an adatom and the nearest rest atom (bare Ge and bare Ge)", "note": "Its own record lists a doubt. In its lowest product a fragment is also bonded to a further atom of the surface, and other members may have missed such a form. Its reaction energy is for the product in which BH₂ goes to the Ge adatom and H to the Ge rest atom, and its other values are for a path on which BH₂ goes to the Ge rest atom and H to the Ge adatom.", "r²SCAN+rVV10": 1.04, "HSE06-D3(BJ)": 0.99, "rev-vdW-DF2": 1.1, "RPBE": 1.15}], "agreement": {"margin": 0.03, "all methods but RPBE": {"on_each_member's_sign": {"agree": 2, "disagree": 0}, "on_each_pair's_order": {"agree": 1, "disagree": 0}}, "all methods": {"on_each_member's_sign": {"agree": 2, "disagree": 0}, "on_each_pair's_order": {"agree": 1, "disagree": 0}}, "HSE06-D3(BJ) against r²SCAN+rVV10": {"on_each_member's_sign": {"agree": 2, "disagree": 0}, "on_each_pair's_order": {"agree": 1, "disagree": 0}, "mean_difference": -0.02, "mean_absolute_difference_as_percent_of_the_mean_size": 5.1, "mean_absolute_difference_in_changes_between_members_as_percent_of_their_mean_size": 6.6}, "rev-vdW-DF2 against r²SCAN+rVV10": {"on_each_member's_sign": {"agree": 2, "disagree": 0}, "on_each_pair's_order": {"agree": 1, "disagree": 0}, "mean_difference": 0.055, "mean_absolute_difference_as_percent_of_the_mean_size": 9.4, "mean_absolute_difference_in_changes_between_members_as_percent_of_their_mean_size": 1.1}, "RPBE against r²SCAN+rVV10": {"on_each_member's_sign": {"agree": 2, "disagree": 0}, "on_each_pair's_order": {"agree": 1, "disagree": 0}, "mean_difference": 0.08, "mean_absolute_difference_as_percent_of_the_mean_size": 13.7, "mean_absolute_difference_in_changes_between_members_as_percent_of_their_mean_size": 6.6}}}, {"quantity": "the saddle's energy from the gas, in eV", "methods_and_checks": ["Plane-wave PAW DFT on slabs in the DFT code, with no zero-point terms. A learned potential proposed the structures, r²SCAN+rVV10 converged them, and any other method is a single point on those. This sort of step missed our check against measurements. Against 3 measured activation energies of hydrides' and HCl's sticking on Si(001) and Ge(001), with zero-point terms added and the lowest of our mechanisms for each, r²SCAN+rVV10 was off by 0.33 eV on average (98% of their mean size), and too low in each. On the same structures the error was 0.26 eV (77%) in HSE06-D3(BJ), 0.21 eV (62%) in rev-vdW-DF2, 0.19 eV (57%) in RPBE. An apparent activation energy of sticking is only a rough measure of the saddle's energy from the gas. RPBE has no dispersion term, so can put a state that dispersion binds, as it does a large adsorbed molecule, far too high. The methods' agreement is therefore also counted without it."], "members": [{"member": "(001)-2×1, at the two atoms of one dimer (bare Ge and bare Ge)", "note": "Its own record lists a doubt. In its lowest product a fragment is also bonded to a further atom of the surface, and other members may have missed such a form.", "r²SCAN+rVV10": -1.35, "HSE06-D3(BJ)": -1.31, "rev-vdW-DF2": -1.01, "RPBE": -0.69}, {"member": "(111)-2×2 with adatoms, at an adatom and the nearest rest atom (bare Ge and bare Ge)", "note": "Its own record lists a doubt. In its lowest product a fragment is also bonded to a further atom of the surface, and other members may have missed such a form. Its reaction energy is for the product in which BH₂ goes to the Ge adatom and H to the Ge rest atom, and its other values are for a path on which BH₂ goes to the Ge rest atom and H to the Ge adatom.", "r²SCAN+rVV10": -0.22, "HSE06-D3(BJ)": -0.31, "rev-vdW-DF2": -0.02, "RPBE": 0.29}], "agreement": {"margin": 0.03, "all methods but RPBE": {"on_each_member's_sign": {"agree": 1, "disagree": 0, "too_close_to_tell": 1}, "on_each_pair's_order": {"agree": 1, "disagree": 0}}, "all methods": {"on_each_member's_sign": {"agree": 1, "disagree": 1}, "on_each_pair's_order": {"agree": 1, "disagree": 0}}, "HSE06-D3(BJ) against r²SCAN+rVV10": {"on_each_member's_sign": {"agree": 2, "disagree": 0}, "on_each_pair's_order": {"agree": 1, "disagree": 0}, "mean_difference": -0.025, "mean_absolute_difference_as_percent_of_the_mean_size": 8.3, "mean_absolute_difference_in_changes_between_members_as_percent_of_their_mean_size": 11.5}, "rev-vdW-DF2 against r²SCAN+rVV10": {"on_each_member's_sign": {"agree": 1, "disagree": 0, "too_close_to_tell": 1}, "on_each_pair's_order": {"agree": 1, "disagree": 0}, "mean_difference": 0.27, "mean_absolute_difference_as_percent_of_the_mean_size": 34.4, "mean_absolute_difference_in_changes_between_members_as_percent_of_their_mean_size": 12.4}, "RPBE against r²SCAN+rVV10": {"on_each_member's_sign": {"agree": 1, "disagree": 1}, "on_each_pair's_order": {"agree": 1, "disagree": 0}, "mean_difference": 0.585, "mean_absolute_difference_as_percent_of_the_mean_size": 74.5, "mean_absolute_difference_in_changes_between_members_as_percent_of_their_mean_size": 13.3}}}, {"quantity": "the adsorption energy, in eV", "methods_and_checks": ["Plane-wave PAW DFT on slabs in the DFT code, with no zero-point terms. A learned potential proposed the structures, r²SCAN+rVV10 converged them, and any other method is a single point on those. This sort of step missed our check against measurements. Against 3 measured activation energies of hydrides' and HCl's sticking on Si(001) and Ge(001), with zero-point terms added and the lowest of our mechanisms for each, r²SCAN+rVV10 was off by 0.33 eV on average (98% of their mean size), and too low in each. On the same structures the error was 0.26 eV (77%) in HSE06-D3(BJ), 0.21 eV (62%) in rev-vdW-DF2, 0.19 eV (57%) in RPBE. An apparent activation energy of sticking is only a rough measure of the saddle's energy from the gas. RPBE has no dispersion term, so can put a state that dispersion binds, as it does a large adsorbed molecule, far too high. The methods' agreement is therefore also counted without it."], "members": [{"member": "(001)-2×1, at the two atoms of one dimer (bare Ge and bare Ge)", "note": "Its own record lists a doubt. In its lowest product a fragment is also bonded to a further atom of the surface, and other members may have missed such a form.", "r²SCAN+rVV10": -1.48, "HSE06-D3(BJ)": -1.45, "rev-vdW-DF2": -1.18, "RPBE": -0.88}, {"member": "(111)-2×2 with adatoms, at an adatom and the nearest rest atom (bare Ge and bare Ge)", "note": "Its own record lists a doubt. In its lowest product a fragment is also bonded to a further atom of the surface, and other members may have missed such a form. Its reaction energy is for the product in which BH₂ goes to the Ge adatom and H to the Ge rest atom, and its other values are for a path on which BH₂ goes to the Ge rest atom and H to the Ge adatom.", "r²SCAN+rVV10": -1.26, "HSE06-D3(BJ)": -1.29, "rev-vdW-DF2": -1.12, "RPBE": -0.86}], "agreement": {"margin": 0.03, "all methods but RPBE": {"on_each_member's_sign": {"agree": 2, "disagree": 0}, "on_each_pair's_order": {"agree": 1, "disagree": 0}}, "all methods": {"on_each_member's_sign": {"agree": 2, "disagree": 0}, "on_each_pair's_order": {"agree": 0, "disagree": 0, "too_close_to_tell": 1}}, "HSE06-D3(BJ) against r²SCAN+rVV10": {"on_each_member's_sign": {"agree": 2, "disagree": 0}, "on_each_pair's_order": {"agree": 1, "disagree": 0}, "mean_difference": 0.0, "mean_absolute_difference_as_percent_of_the_mean_size": 2.2, "mean_absolute_difference_in_changes_between_members_as_percent_of_their_mean_size": 27.3}, "rev-vdW-DF2 against r²SCAN+rVV10": {"on_each_member's_sign": {"agree": 2, "disagree": 0}, "on_each_pair's_order": {"agree": 1, "disagree": 0}, "mean_difference": 0.22, "mean_absolute_difference_as_percent_of_the_mean_size": 16.1, "mean_absolute_difference_in_changes_between_members_as_percent_of_their_mean_size": 72.7}, "RPBE against r²SCAN+rVV10": {"on_each_member's_sign": {"agree": 2, "disagree": 0}, "on_each_pair's_order": {"agree": 0, "disagree": 0, "too_close_to_tell": 1}, "mean_difference": 0.5, "mean_absolute_difference_as_percent_of_the_mean_size": 36.5, "mean_absolute_difference_in_changes_between_members_as_percent_of_their_mean_size": 90.9}}}, {"quantity": "the reaction energy, in eV", "methods_and_checks": ["Plane-wave PAW DFT on slabs in the DFT code, with no zero-point terms. A learned potential proposed the structures, r²SCAN+rVV10 converged them, and any other method is a single point on those. This sort of step missed our check against measurements. Against 3 measured activation energies of hydrides' and HCl's sticking on Si(001) and Ge(001), with zero-point terms added and the lowest of our mechanisms for each, r²SCAN+rVV10 was off by 0.33 eV on average (98% of their mean size), and too low in each. On the same structures the error was 0.26 eV (77%) in HSE06-D3(BJ), 0.21 eV (62%) in rev-vdW-DF2, 0.19 eV (57%) in RPBE. An apparent activation energy of sticking is only a rough measure of the saddle's energy from the gas. RPBE has no dispersion term, so can put a state that dispersion binds, as it does a large adsorbed molecule, far too high. The methods' agreement is therefore also counted without it."], "members": [{"member": "(001)-2×1, at the two atoms of one dimer (bare Ge and bare Ge)", "note": "Its own record lists a doubt. In its lowest product a fragment is also bonded to a further atom of the surface, and other members may have missed such a form.", "r²SCAN+rVV10": -1.68, "HSE06-D3(BJ)": -1.65, "rev-vdW-DF2": -1.35, "RPBE": -0.98}, {"member": "(111)-2×2 with adatoms, at an adatom and the nearest rest atom (bare Ge and bare Ge)", "note": "Its own record lists a doubt. In its lowest product a fragment is also bonded to a further atom of the surface, and other members may have missed such a form. Its reaction energy is for the product in which BH₂ goes to the Ge adatom and H to the Ge rest atom, and its other values are for a path on which BH₂ goes to the Ge rest atom and H to the Ge adatom.", "r²SCAN+rVV10": -1.81, "HSE06-D3(BJ)": -1.89, "rev-vdW-DF2": -1.38, "RPBE": -1.09}], "agreement": {"margin": 0.03, "all methods but RPBE": {"on_each_member's_sign": {"agree": 2, "disagree": 0}, "on_each_pair's_order": {"agree": 0, "disagree": 0, "too_close_to_tell": 1}}, "all methods": {"on_each_member's_sign": {"agree": 2, "disagree": 0}, "on_each_pair's_order": {"agree": 0, "disagree": 0, "too_close_to_tell": 1}}, "HSE06-D3(BJ) against r²SCAN+rVV10": {"on_each_member's_sign": {"agree": 2, "disagree": 0}, "on_each_pair's_order": {"agree": 1, "disagree": 0}, "mean_difference": -0.025, "mean_absolute_difference_as_percent_of_the_mean_size": 3.2, "mean_absolute_difference_in_changes_between_members_as_percent_of_their_mean_size": 84.6}, "rev-vdW-DF2 against r²SCAN+rVV10": {"on_each_member's_sign": {"agree": 2, "disagree": 0}, "on_each_pair's_order": {"agree": 0, "disagree": 0, "too_close_to_tell": 1}, "mean_difference": 0.38, "mean_absolute_difference_as_percent_of_the_mean_size": 21.8, "mean_absolute_difference_in_changes_between_members_as_percent_of_their_mean_size": 76.9}, "RPBE against r²SCAN+rVV10": {"on_each_member's_sign": {"agree": 2, "disagree": 0}, "on_each_pair's_order": {"agree": 1, "disagree": 0}, "mean_difference": 0.71, "mean_absolute_difference_as_percent_of_the_mean_size": 40.7, "mean_absolute_difference_in_changes_between_members_as_percent_of_their_mean_size": 15.4}}}]}